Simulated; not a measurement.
{"formula": "Ag4Au4Ge", "space_group": "I4/mmm", "property": "electric field gradients and quadrupole couplings", "method": {"name": "r²SCAN", "program": "dft", "known_error": "These runs use's own PAW data, which differ from the ground state's."}, "notes": ["The gradients are for atoms at rest. Vzz is the tensor's principal value of largest size. A coupling is the size of eQVzz/h, for the isotope's tabulated quadrupole moment Q (Stone, IAEA, INDC(NDS)-0833, 2021).", "Spin–orbit coupling is left out, which can move the gradients at and beside Au. In our tests it moved some heavy elements' by next to nothing, and Bi's in Bi₂Se₃ by over half."], "caution": "Some of these results are doubtful; see the notes after them.", "values": {"sites": {"Ag": {"Vzz_1e21_V_per_m2": 1.86, "asymmetry": 0.99}, "Au": {"Vzz_1e21_V_per_m2": -2.99, "asymmetry": 0.14, "Vzz_axis": "along c", "isotope": "197Au", "quadrupole_coupling_size_MHz": 39.6, "highest_NQR_line_MHz": 19.9}, "Ge": {"Vzz_1e21_V_per_m2": -1.88, "asymmetry": 0.0, "isotope": "73Ge", "quadrupole_coupling_size_MHz": 8.93, "highest_NQR_line_MHz": 1.49}}}, "structure": {"cell": {"a": 8.637, "c": 4.206}, "sites": [["Ag", "8h", 0.3337, 0.3337, 0], ["Au", "8i", 0.3302, 0, 0], ["Ge", "2a", 0, 0, 0]], "relaxed_in": "r²SCAN", "starting_structure": "a calculated one from the Alexandria database"}, "ground_state": {"method": "r²SCAN", "program": "dft", "energy_above_hull_meV_per_atom": 87, "magnetic_order": "none"}, "notes_on_the_results": {"notes": ["By Löwdin's projections in the DFT code, Au's d orbitals hold 9.77 electrons, and dxy + dx²−y² − (dxz + dyz)/2 − dz² is −0.02, with z along the axis of Vzz. These counts move charge from anions to cations, so they compare only between sites with like neighbours, and to about 0.03 electron. A positive imbalance makes Vzz more positive, but uneven p orbitals, which aren't counted, often outweigh it.", "The gradient at Au is less sure than the known error says. Those of linear gold(I) were 11 to 38% too small, and those of square-planar gold(III) up to 1.9 mm/s off, most of all where the measured one is near zero.", "At Ag and Ge, a coarser mesh of k-points may change the gradient by up to a quarter, or by 0.04 × 10²¹ V/m² where it is small.", "Where the asymmetry is near 1, Vzz's sign and axis say little."]}, "run_times": {"this_property": ["r²SCAN single point with electric field gradients (9 atoms, 2,560 k-points): 2.5 min on 4 vCPUs (Intel Xeon).", "r²SCAN single point with electric field gradients on a coarser k-mesh as a check (9 atoms, 1,215 k-points): 82 s on 4 vCPUs (Intel Xeon).", "r²SCAN single point (9 atoms, 648 k-points): 44 s on 4 vCPUs (Intel Xeon).", "Together these used 18 vCPU-minutes."]}}